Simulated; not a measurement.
{"formula": "AgS2Cl", "space_group": "C2/m", "property": "Bader charges", "method": {"name": "r²SCAN+rVV10, with Bader's analysis of the density", "program": "our DFT code", "known_error": "In our tests on over 100 crystals, our DFT code's and VASP's mean charges of an element differed by 0.01 e in the median, and by about 0.3 e at most, in perchlorates, where our DFT code's match a calculation with all the electrons."}, "notes": ["Sites are numbered by element in the order of the structure's list, and are given only where an element's atoms differ by 0.05 e or more.", "A Bader charge is not an oxidation state: in a salt it's usually smaller, and in an alloy it also counts how the atoms share the space.", "Our own script averages the atoms' charges, and gives any maximum of the density on a bond between two like atoms of a non-metal or metalloid to those atoms.", "The remaining notes are on the crystal's structure and ground state.", "r²SCAN+rVV10 puts Cu's and Ag's filled d levels too high, so such a compound's gap is typically 0.6 to 1.1 eV too narrow, and can close."], "values": {"mean_charges_e": {"Ag": 0.62, "S": -0.02, "Cl": -0.58}, "charges_of_unlike_sites_e": {"S1": -0.05, "S2": 0.0}, "mean_basin_volumes_Å3": {"Ag": 18.1, "S": 21.3, "Cl": 28.8}}, "structure": {"cell": {"a": 13.352, "b": 3.919, "c": 7.434, "beta": 113.02}, "sites": [["Ag", "2a", 0, 0, 0], ["Ag", "2d", 0, 0.5, 0.5], ["S", "4i", 0.1568, 0, 0.5321], ["S", "4i", 0.1881, 0, 0.3025], ["Cl", "4i", 0.411, 0, 0.1398]], "relaxed_in": "r²SCAN+rVV10", "starting_structure": "a calculated one from the Alexandria database"}, "ground_state": {"method": "r²SCAN+rVV10", "program": "our DFT code", "energy_above_hull_meV_per_atom": 37, "magnetic_order": "none"}, "notes_on_the_results": {"notes": ["The remaining notes are on the crystal's structure and ground state.", "The crystal's relaxation began in space group P-1 with 8 atoms in the primitive cell, and ended within 0.03 Å of the higher symmetry of space group C2/m."]}, "run_times": {"this_property": ["Our DFT code, r²SCAN+rVV10 single point with Bader charges (8 atoms, 240 k-points): 14 s on 16 vCPUs (Intel Xeon)."]}}